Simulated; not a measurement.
{"subject": "Segregation of F to the coincidence interface of Ir(111) with β-Si3N4(0001)", "series": ["Guests at the coincidence interface of Ir(111) with β-Si3N4(0001), in which the guest changes", "F at the interfaces of Ir (fcc), in which the other material or the faces that meet changes"], "method": "Plane-wave PAW r²SCAN in our DFT code, at a cutoff of 570 eV, with no spin–orbit coupling, zero-point energy or entropy. The periodic cell has 293 sites and one guest for every 1.60 nm² of the interface, 13.6 Å from its images. Its size is fixed, and its second interface, whose atoms are held, is 10.9 Å away across the Ir. The learned potential PET-MAD proposed forms at the interface from 148 starts, and from more in a second search. r²SCAN relaxed 8 of those forms, mostly the likeliest to be lowest. The perfect crystal, in a cell of 108 sites, was searched likewise. The starts had the guest both on sites and in holes, and an atom that it replaces goes to the perfect crystal. One of the forms at the interface came instead from our search for this guest's hops. A guest beside a vacancy wasn't tried, and a large one may lie lower there. Nor was it tried on the sites of the Si3N4 or inside that, where it may lie lower. Relaxations ran to 0.015 eV/Å, looser than the program's default, on 2 k-points with a Gaussian smearing of 0.25 eV. Each energy is a single point on 16 k-points, at a smearing of 0.15 eV, with a search for lower electronic states, extrapolated to no smearing. In those the program solves a few k-points and interpolates to the rest, which isn't its default, and the search's trials take a coarser mesh. The other cells' meshes are about as dense. The other methods are such single points on r²SCAN's lowest structures, scaled to their own volume of Ir: PBEsol (510 eV, lengths × 0.9959) and RPBE (510 eV, lengths × 1.011). Neighbours are an element's atoms up to 1.25 times as far as its nearest. A segregation energy is a form's energy less that of the guest's lowest form in the perfect crystal, so a negative one means that the interface binds it. Whether the guest would dissolve or precipitate isn't tested.", "known_errors": "In our tests on 6 cases at interfaces, twice the area moved the lowest segregation energy by 0.04 eV on average (8% of the mean size, and at most 0.11 eV), and the change in the work of separation by 0.07 eV on average (8% of the mean size, and at most 0.18 eV). Harder searches on other potentials found a form over 0.05 eV lower, in the bulk or at the interface, in none of 20 random cases, and on the faces in 4 of 20. None of those tests had a compound wire or SiO2. ", "lab_check": "Too few measurements could be compared to pass or fail our segregation energies at interfaces. Against the only one, a loosely measured enthalpy at Al's interface with Al₂O₃, r²SCAN bound the guest too weakly, by 57% of the measured size.", "clean_interface": {"method": "r²SCAN", "surface_cells_of_wire_and_partner": [25, 3], "angle_between_their_shortest_lattice_vectors_deg": 30.0, "wire_strain_percent": 0, "partner_principal_strains_percent": [3.2, 3.2], "wire_thickness_A": 10.9, "partner_thickness_A": 12.0, "wire_atoms_in_a_full_layer": 25, "wire_atoms_added_at_the_interface": 0, "wires_outer_layers": [{"atoms": 25, "spacing_from_the_partners_first_layer_A": 2.03}], "pairs_across_the_interface": {"Ir-N": {"shortest_A": 2.04, "within_2.54_A": {"pairs_per_nm2": 9.4, "mean_A": 2.15}}, "Ir-Si": {"shortest_A": 2.26, "within_3.02_A": {"pairs_per_nm2": 13.7, "mean_A": 2.55}}}, "work_of_separation_J_m2": 2.36, "work_of_parting_one_layer_within_the_wire_J_m2": 4.24, "found_by": "learned potentials' searches over translations and the number of the wire's atoms, with the lowest forms relaxed in r²SCAN. The orientation and termination were chosen, and the interface was kept sharp."}, "in_the_perfect_crystal": [{"form": "in place of Ir", "r²SCAN": {"site_without_the_guest": {"neighbours": "12 Ir at a mean 2.72 Å", "Voronoi_volume_A3": 14.2}, "guest_off_that_site_A": 0.55, "guest_to_neighbours_A": {"Ir": [2.35, 2.35, 2.35, 2.79, 2.79, 2.79, 2.79, 2.79, 2.79]}, "guest_Voronoi_volume_A3": 14.2, "largest_move_of_the_host_A": 0.06, "guest_Bader_charge_e": -0.66}}], "at_the_interface": [{"form": "interstitial, 1.2 Å from the plane, towards the Si3N4", "such_places_per_nm2": 0.62, "r²SCAN": {"nearest_site_of_the_clean_cell_A": 2.37, "guest_to_neighbours_A": {"Si": [1.67]}, "guest_Voronoi_volume_A3": 15.0, "largest_move_of_the_host_A": 1.14, "guest_Bader_charge_e": -0.86, "segregation_energy_eV": -4.64}}, {"form": "interstitial, 1.7 Å from the plane, towards the Si3N4", "such_places_per_nm2": 0.62, "r²SCAN": {"nearest_site_of_the_clean_cell_A": 2.42, "guest_to_neighbours_A": {"Si": [1.63]}, "guest_Voronoi_volume_A3": 15.0, "largest_move_of_the_host_A": 0.87, "guest_Bader_charge_e": -0.91, "segregation_energy_eV": -4.21}}, {"form": "interstitial, 1.7 Å from the plane, towards the Si3N4", "such_places_per_nm2": 0.62, "r²SCAN": {"nearest_site_of_the_clean_cell_A": 1.95, "guest_to_neighbours_A": {"Si": [1.68]}, "guest_Voronoi_volume_A3": 16.5, "largest_move_of_the_host_A": 0.28, "guest_Bader_charge_e": -0.89, "segregation_energy_eV": -4.12}}, {"form": "interstitial, 1.5 Å from the plane, towards the Si3N4", "such_places_per_nm2": 0.62, "r²SCAN": {"nearest_site_of_the_clean_cell_A": 1.37, "guest_to_neighbours_A": {"Si": [1.58]}, "guest_Voronoi_volume_A3": 16.4, "largest_move_of_the_host_A": 0.99, "guest_Bader_charge_e": -0.9, "segregation_energy_eV": -3.92}}, {"form": "in place of Ir, 0.2 Å from the plane", "such_places_per_nm2": 0.62, "r²SCAN": {"site_without_the_guest": {"neighbours": "1 Si at a mean 2.27 Å, 9 Ir at a mean 2.69 Å and 2 N at a mean 3.00 Å", "Voronoi_volume_A3": 13.8}, "guest_off_that_site_A": 1.13, "guest_to_neighbours_A": {"Si": [1.59]}, "guest_Voronoi_volume_A3": 14.6, "largest_move_of_the_host_A": 0.14, "guest_Bader_charge_e": -0.9, "segregation_energy_eV": -3.92}}, {"form": "in place of Ir, on the plane", "such_places_per_nm2": 0.62, "r²SCAN": {"site_without_the_guest": {"neighbours": "1 Si at a mean 2.39 Å, 9 Ir at a mean 2.72 Å and 5 N at a mean 3.34 Å", "Voronoi_volume_A3": 14.7}, "guest_off_that_site_A": 1.15, "guest_to_neighbours_A": {"Si": [1.61]}, "guest_Voronoi_volume_A3": 14.7, "largest_move_of_the_host_A": 0.11, "guest_Bader_charge_e": -0.91, "segregation_energy_eV": -3.73}}], "lowest_form": {"segregation_energy_eV": {"r²SCAN": -4.64, "PBEsol": -4.7, "RPBE": -4.35}, "agreement": "The methods agree on the sign. In r²SCAN, PBEsol and RPBE the interface binds the guest. They span 0.35 eV, or 7% of the largest.", "second_code": "On the same structures and the relaxations' k-points, VASP's r²SCAN differs from our DFT code's by +0.010 eV, or 0.2% of the value."}, "cohesion": {"method": "The cell is parted between its two materials by 13 Å of vacuum, with a dipole correction, and relaxed. The change in the work of separation is the guest's energy on the faces less that in its lowest form at the interface (Rice and Wang's measure), so a positive one strengthens it and a negative one embrittles it. This is ideal brittle parting, with no plasticity, and it matters only as far as the guest gathers there. r²SCAN relaxed 2 of the potential's forms on the faces. The two materials stay joined at the cell's second interface.", "lab_check": "This sort missed its lab check, of the sign of a guest's effect on adhesion. With the guest in the lowest form that counted on either face, r²SCAN (in some cases r²SCAN+rVV10) had the right sign in 12 of 13 cases where it lowers a measured adhesion, and in 6 of 11 where it raises one (3 of 11 before we found values on oxides' faces unsound, and stopped counting them). With the guest kept on the wire's face those were 9 of 13 and 9 of 11. Most of the measurements are loose, and a bare face can be far more reactive than a real one.", "doubts": ["Some of these results are doubtful; see the notes after them."], "with_the_guest_on_the_face_of_the_wire": {"form": "added, 2.0 Å beyond the outermost plane of the face of Ir", "r²SCAN": {"guest_to_neighbours_A": {"Ir": [1.94]}, "largest_move_of_the_host_A": 0.06, "guest_Bader_charge_e": -0.6, "change_in_work_function_eV": 0.22, "segregation_energy_eV": -4.34}}, "with_the_guest_on_the_face_of_the_other_material": {"form": "added, 1.1 Å beyond the outermost plane of the face of Si3N4", "r²SCAN": {"guest_to_neighbours_A": {"Si": [1.58]}, "largest_move_of_the_host_A": 0.35, "guest_Bader_charge_e": -0.87, "change_in_work_function_eV": 1.09, "segregation_energy_eV": -6.42}, "change_in_work_of_separation_eV_per_guest": {"r²SCAN": -1.78, "PBEsol": -1.76, "RPBE": -1.97}}, "notes_on_the_results": {"doubts": ["In r²SCAN, on the faces, the final single point has forces of up to 0.28 eV/Å, so the form may lie somewhat lower.", "So its faces are metastable, and the value of a guest that disturbs them is unsure by up to about 0.8 eV.", "The bare Si3N4 is rough and soft. "]}}, "structure": {"about": "The lowest form at the interface, relaxed in r²SCAN, in Å, from the guest outwards. The interface is normal to z.", "cell": [[13.593, 0.0, 0.0], [-6.797, 11.772, 0.0], [-0.662, -0.207, 22.904]], "atoms": "F 0.00 0.00 0.00; Si -0.92 1.38 -0.23; Ir -0.33 0.02 -2.34; N -0.22 2.20 1.13; N -2.48 0.69 -0.17; N 0.08 -2.72 -0.14; N 2.16 1.62 -0.66; N 2.19 -1.33 1.26; Si 1.57 2.16 1.05; N -2.18 -1.69 1.28; Si -1.64 -2.55 -0.14; Ir 2.29 -0.03 -2.02; Si -2.94 -0.10 1.23; Si 1.10 -2.74 1.22; Ir 0.89 -2.39 -2.10; Si 3.16 -1.16 -0.15; Ir 1.07 2.36 -2.23; N 2.01 1.25 2.53; N -2.33 0.82 2.62; Si -1.29 2.27 2.54; Ir -1.75 -2.20 -2.39; Ir -3.05 0.15 -2.12; Ir -1.68 2.58 -2.13; Si 2.69 -0.38 2.62; N 0.13 -2.68 2.68; Si -1.64 -2.53 2.69; N 2.25 3.77 1.06; N -0.30 2.26 4.00; Ir 1.01 0.82 -4.49; N 4.72 -0.23 -0.18; Si 1.47 2.10 4.00; N -2.53 4.00 -0.53; Ir -0.34 -1.53 -4.51; N 2.16 -1.21 4.08; Ir 3.71 2.32 -1.97; Ir -1.71 0.87 -4.40; N 2.15 -4.16 1.11; N -4.68 -0.22 1.21; N -2.46 -4.20 -0.14; N -2.12 -1.64 4.12; Si -2.84 -0.01 4.07; N 4.19 -2.66 -0.01; Ir 3.74 -2.48 -2.18; Si 1.14 -2.67 4.09; N -0.01 5.06 -0.14; N -2.33 3.73 2.51; Ir 2.33 -1.54 -4.31; N 4.46 -0.22 2.60; Ir -0.12 4.75 -2.21; Ir -0.31 -4.75 -2.22; Si 1.11 5.13 1.14; N -4.68 -2.65 -0.12; N 4.71 2.30 1.23; Si 5.19 1.46 -0.21; Ir -4.46 -2.21 -2.13; N -4.58 2.62 1.23; Ir -0.33 3.20 -4.40; N -2.37 -4.14 2.66; Si -4.22 3.47 -0.24; Ir 5.01 -0.04 -2.32; Ir -4.44 2.43 -2.33; Si 3.86 -3.89 1.22; N -0.29 -5.45 1.30; Si -1.24 -5.48 -0.14; Ir -3.13 -1.48 -4.44; Si -5.29 -1.83 1.24; Ir 2.35 -4.68 -2.34; Si 4.02 3.93 1.14; N 0.14 5.16 2.62; Si -1.63 5.56 -0.28; Ir 2.42 4.76 -2.32; Ir 3.70 0.81 -4.45; Si -5.64 1.24 1.16; N 2.19 3.72 4.03; Ir -2.99 -4.60 -2.23; N 1.94 1.24 5.47; Si 5.72 -1.75 -0.18; Ir 2.38 3.18 -4.48; Si 5.19 1.41 2.65; Ir 1.00 -3.87 -4.47; Si -4.10 3.54 2.62; N 4.43 -3.07 2.67; N -2.33 0.85 5.49; Si -1.29 2.30 5.46; Si 1.41 -5.78 1.17; Si -4.28 -4.30 -0.19; N 0.14 -2.65 5.52; N -4.83 -2.70 2.69; Si 2.68 -0.37 5.53; Ir -3.07 4.78 -2.38; N -4.61 -0.20 4.09; Ir -1.69 -3.87 -4.49; Si -1.62 5.37 2.59; N 2.18 -4.11 4.08; Ir -5.83 0.10 -2.14; Si -1.63 -2.50 5.56; Si -1.31 -5.56 2.69; Ir -4.43 0.81 -4.42; Ir -3.08 3.18 -4.51; Si 5.50 -1.66 2.68; Si -4.13 -4.32 2.66; N 4.69 2.29 4.08; Si 1.14 5.16 4.05; N -4.62 2.69 4.06; N -6.63 1.25 -0.30; Ir 1.04 -0.74 -6.66; Ir -0.35 1.62 -6.66; Si 3.95 3.91 4.06; Ir -1.70 -0.74 -6.66; N 6.56 -1.76 1.30; Si 3.94 -3.94 4.10; N -0.31 -5.57 4.12; Ir 5.07 -1.56 -4.47; Si -5.33 -1.82 4.10; Ir 3.72 -3.88 -4.48; N -2.34 3.73 5.45; Si -5.65 1.24 4.07; N 4.44 -0.19 5.55; N -5.15 4.92 -0.14; Si 1.46 -5.74 4.06; Ir 1.03 5.55 -4.46; Ir 6.46 -2.34 -2.27; N -6.65 1.25 2.62; Ir 2.37 1.62 -6.67; N 4.65 -5.45 1.20; N -0.31 2.29 6.90; N -2.35 -4.12 5.57; Ir -1.69 5.55 -4.49; Ir -4.41 -3.86 -4.42; Ir 5.15 -4.74 -2.24; Ir 5.08 3.14 -4.33; Si 1.45 2.10 6.92; Ir -0.33 -3.10 -6.69; N 2.18 -1.23 6.96; Ir -5.77 -1.50 -4.39; N -2.12 -1.62 6.99; Si -2.85 -0.01 6.93; Ir -3.07 1.61 -6.67; Si 1.13 -2.66 6.95; N -4.85 5.15 2.63; N 0.15 5.18 5.49; Ir 3.72 -0.74 -6.64; Si 5.16 1.43 5.54; Si -4.11 3.55 5.49; Ir 2.36 -3.09 -6.69; N 4.46 -3.07 5.53; Ir -5.73 4.80 -2.14; Ir -7.11 2.40 -2.15; Ir 1.01 3.96 -6.67; Si -1.63 5.35 5.49; N -4.86 -2.69 5.53; Ir 6.44 0.82 -4.42; N 6.49 -1.65 4.12; Ir -1.71 3.97 -6.64; Ir -3.07 -3.08 -6.66; Si -1.31 -5.56 5.55; Si 5.49 -1.62 5.56; Ir -5.82 3.19 -4.44; Ir -4.44 -0.76 -6.69; Si -4.12 -4.30 5.55; N 2.18 3.73 6.97; N 4.69 -5.55 4.05; N -4.63 -0.18 6.99; Ir -4.45 5.54 -4.47; N 2.18 -4.10 7.00; Ir 5.10 1.61 -6.62; Ir 3.75 3.95 -6.65; N 1.88 1.18 8.37; Ir 0.98 -5.45 -6.67; N -2.32 0.89 8.32; N 4.66 2.30 6.97; Si 1.14 5.18 6.93; N -6.66 1.27 5.51; N -4.62 2.70 6.93; Si -1.35 2.33 8.34; Ir 6.46 -3.89 -4.48; N 0.08 -2.75 8.36; Ir -1.72 -5.48 -6.67; Ir -0.33 0.03 -8.86; Si 2.67 -0.42 8.46; Si 3.95 3.93 6.94; Si 3.97 -3.92 6.97; Ir -4.45 3.96 -6.67; N -0.32 -5.56 6.99; Ir 5.07 -3.12 -6.68; Si -5.34 -1.81 6.96; Ir -5.78 1.60 -6.67; N -4.85 5.17 5.50; Si -1.66 -2.49 8.46; Si -5.68 1.27 6.96; Si 1.45 -5.72 6.93; Ir 2.35 0.05 -8.87; Ir 1.02 2.42 -8.90; Ir 6.45 -0.76 -6.63; Ir -1.70 -2.32 -8.85; Ir -3.05 0.01 -8.83; Ir 0.99 -2.33 -9.01; Ir -1.70 2.43 -8.90; Ir 3.73 -5.46 -6.68; Ir 7.86 -4.65 -2.23; N -2.35 3.74 8.32; N 4.44 -0.18 8.55; N 6.49 -1.61 6.99; N -2.36 -4.10 8.57; N 0.11 5.20 8.32; Ir 3.69 -2.31 -8.87; Ir 3.76 2.42 -8.88; Si -4.07 3.59 8.35; N -4.75 -2.67 8.37; Si 5.11 1.48 8.47; Ir -8.57 4.68 -2.17; Si -1.63 5.31 8.35; Ir -0.35 -4.68 -8.87; N 4.68 -5.55 6.93; N 2.09 -1.44 9.71; Si 1.27 2.01 9.76; N -0.41 2.37 9.76; Ir -7.16 5.51 -4.39; N 4.56 -3.08 8.41; Ir -0.38 4.71 -8.90; N -8.87 4.81 -0.14; Si -2.81 0.11 9.78; Si -1.31 -5.51 8.46; Ir 5.09 0.04 -8.82; Si 1.15 -2.86 9.73; N -2.19 -1.55 9.85; Ir -4.41 2.37 -8.90; Si 5.54 -1.59 8.49; Ir 2.35 -4.68 -8.83; Ir -4.40 -2.34 -9.00; Ir 2.39 4.77 -8.82; Si -4.10 -4.30 8.46; N 8.89 -5.19 1.24; Ir -3.06 -4.66 -8.84; Ir -3.01 4.71 -8.90; Ir -7.17 3.96 -6.64; N 2.00 3.66 9.72; Ir -5.76 0.00 -8.88; N -9.12 4.76 2.63; Ir 7.81 -3.08 -6.66; N -4.62 0.03 9.73; Ir 6.46 -5.46 -6.68; N -6.71 1.38 8.40; N 2.35 -4.21 9.73; N -4.84 5.15 8.32; N 4.52 2.49 9.72; N -4.49 2.74 9.76; Si 1.02 5.18 9.78; Ir -1.67 0.86 -10.97; N 8.96 -5.17 4.11; Ir 1.06 0.84 -11.08; Si -5.19 -1.69 9.74; Si 3.77 4.02 9.73; Ir 6.45 -2.34 -8.86; Ir 5.07 -4.68 -8.90; Ir -0.39 -1.47 -11.19; N -0.23 -5.52 9.85; Si 4.16 -4.03 9.80; Si -5.68 1.50 9.79; Ir 2.41 -1.43 -11.13; Si 1.52 -5.82 9.79; Ir -5.80 4.73 -8.84; Ir -7.12 2.39 -8.85; Ir -0.33 3.16 -11.21; Ir 3.77 0.82 -11.00; N -9.14 4.77 5.50; Ir -3.04 -1.70 -11.26; Ir -1.70 -3.90 -11.01; Ir 2.47 3.26 -11.08; N 6.71 -1.58 9.73; Ir -4.39 0.69 -11.07; Ir 0.88 -3.84 -11.28; Ir -3.08 3.16 -11.21; Ir -9.83 5.54 -4.43; Ir 5.07 -1.52 -10.99; N 4.64 -5.68 9.77; Ir 3.62 -3.87 -11.06; Ir 0.97 5.52 -10.97; N 8.97 -5.15 6.99; Ir 9.18 -5.43 -6.64; Ir -1.70 5.53 -11.21; Ir 5.18 3.08 -11.12; Ir 7.82 -4.66 -8.86; Ir 6.44 0.78 -10.99; Ir -5.78 3.12 -11.07; Ir -4.40 5.47 -10.95; Ir 3.86 5.61 -11.26; Ir -8.49 4.77 -9.01; N -9.20 4.88 8.35; Ir 6.41 -3.88 -11.06; Ir 7.70 -1.57 -11.12; N 8.94 -5.23 9.85; Ir -7.05 5.53 -11.21; Ir 9.14 -3.98 -11.18"}, "run_times": ["relaxations with the learned potential PET-MAD, which propose the guest's sites, 4 runs (108 to 293 atoms): 100 to 2,713 s each on 16 vCPUs (AMD EPYC, Intel Xeon).", "r²SCAN relaxation in our DFT code, 5 runs (108 to 109 atoms): 135 to 604 s each on 8 vCPUs (AMD EPYC).", "r²SCAN single point, with a search for lower electronic states, in our DFT code (108 atoms): 302 s on 16 vCPUs (AMD EPYC).", "r²SCAN single point, with a search for lower electronic states, in our DFT code, 4 runs (108 to 294 atoms): 50 to 263 s each on one H100.", "PBEsol stresses of the perfect crystal, for its lattice, in our DFT code (1 atoms): 5 s on 16 vCPUs (AMD EPYC).", "PBEsol single point, with a search for lower electronic states, in our DFT code, 4 runs (108 to 293 atoms): 22 to 76 s each on one H200.", "RPBE stresses of the perfect crystal, for its lattice, in our DFT code (1 atoms): 5 s on 16 vCPUs (AMD EPYC).", "RPBE single point, with a search for lower electronic states, in our DFT code, 3 runs (108 to 293 atoms): 25 to 86 s each on one H200.", "RPBE single point, with a search for lower electronic states, in our DFT code, 4 runs (108 to 294 atoms): 30 to 115 s each on one H100.", "r²SCAN relaxation in our DFT code, 8 runs (293 to 294 atoms): 17 to 26 s each on one H200.", "r²SCAN relaxation in our DFT code, 2 runs (293 atoms): 579 to 641 s each on 16 vCPUs (AMD EPYC).", "r²SCAN single point, with a search for lower electronic states, in our DFT code, 7 runs (293 to 294 atoms): 98 to 166 s each on one H200.", "r²SCAN relaxation in our DFT code, 7 runs (293 to 294 atoms): 17 to 33 s each on one H100.", "PBEsol single point, with a search for lower electronic states, in our DFT code, 3 runs (294 atoms): 56 to 105 s each on one H100."]}